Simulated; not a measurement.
{"formula": "RbAg2FeF8", "space_group": "P-1", "property": "magnetic ordering temperature, exchange couplings and magnons", "method": {"name": "r²SCAN+U (U = 2.5 eV on Fe) fit to collinear orders' energies, with a classical Monte Carlo", "program": "The DFT code and UppASD 6.0.2", "known_error": "On oxides and fluorides with a U it was mostly too low, and came within a quarter of the measured ordering temperature for 7 of 9 in our first test but only 1 of 11 in a second, where it gave 0.1 to 2 times the measured one, and it was far too high for a ferromagnetic iodide."}, "notes": ["The couplings are from the energies of collinear orders, with the relaxed crystal held. 27 runs were made, in cells of up to 24 atoms. The k-meshes have 24 to 60 points.", "The magnons are from linear spin-wave theory without anisotropy.", "The Curie–Weiss temperature is much rougher than an ordering temperature, and can have the wrong sign where couplings compete.", "A coupling's neighbours are the number of such pairs that an atom of its first site has, on average.", "With a U the couplings and magnons may still be too strong. Classical spins order too low, which can hide that in the temperature.", "The remaining notes are on the crystal's structure and ground state.", "r²SCAN+U can choose the wrong magnetic order, or give one to a crystal that really has none."], "caution": "Some of these results are doubtful; see the notes after them.", "values": {"neel_temperature_K": 177, "mean_field_temperature_K": 384, "curie_weiss_temperature_K": -184, "model_keeps_the_order": true, "magnon_bandwidth_meV": 131, "fastest_magnon_speed_km_per_s": 6.1, "slowest_magnon_speed_km_per_s": 1.3, "mean_spins_with_what_they_induce_μB": {"Ag": 1.0, "Fe": 5.0}, "chief_couplings": [{"pair": "Ag–Ag", "distance_Å": 3.42, "neighbours": 1, "spins": "parallel", "J_meV": -1.1}, {"pair": "Ag–Ag", "distance_Å": 4.32, "neighbours": 1, "spins": "opposed", "J_meV": -0.8}, {"pair": "Ag–Ag", "distance_Å": 4.9, "neighbours": 2, "spins": "parallel", "J_meV": -1.6}, {"pair": "Ag–Ag", "distance_Å": 5.05, "neighbours": 2, "spins": "parallel", "J_meV": 0.36}, {"pair": "Ag–Ag", "distance_Å": 5.68, "neighbours": 1, "spins": "parallel", "J_meV": -4.2}, {"pair": "Ag–Ag", "distance_Å": 5.72, "neighbours": 1, "spins": "parallel", "J_meV": -1.7}, {"pair": "Ag–Ag", "distance_Å": 6.58, "neighbours": 1, "spins": "opposed", "J_meV": -0.27}, {"pair": "Ag–Ag", "distance_Å": 6.83, "neighbours": 2, "spins": "parallel", "J_meV": -1.4}, {"pair": "Ag–Fe", "distance_Å": 3.75, "neighbours": 1, "spins": "opposed", "J_meV": -21.3}, {"pair": "Ag–Fe", "distance_Å": 3.75, "neighbours": 1, "spins": "opposed", "J_meV": -19.1}, {"pair": "Ag–Fe", "distance_Å": 3.89, "neighbours": 1, "spins": "opposed", "J_meV": -31.4}, {"pair": "Ag–Fe", "distance_Å": 4.24, "neighbours": 1, "spins": "opposed", "J_meV": 0.28}, {"pair": "Ag–Fe", "distance_Å": 6.65, "neighbours": 1, "spins": "parallel", "J_meV": -0.07}, {"pair": "Fe–Fe", "distance_Å": 4.9, "neighbours": 2, "spins": "parallel", "J_meV": 6.1}, {"pair": "Fe–Fe", "distance_Å": 5.05, "neighbours": 2, "spins": "parallel", "J_meV": -2.6}]}, "structure": {"cell": {"a": 4.897, "b": 5.053, "c": 7.696, "alpha": 94.37, "beta": 88.53, "gamma": 86.69}, "sites": [["Rb", "1a", 0, 0, 0], ["Ag", "2i", 0.4619, 0.4791, 0.7201], ["Fe", "1b", 0, 0, 0.5], ["F", "2i", 0.1752, 0.7823, 0.3054], ["F", "2i", 0.147, 0.7699, 0.6673], ["F", "2i", 0.3087, 0.2262, 0.5201], ["F", "2i", 0.5657, 0.7207, -0.0773]], "relaxed_in": "r²SCAN+U (U = 2.5 eV on Fe)", "starting_structure": "a calculated one from the Alexandria database"}, "ground_state": {"method": "r²SCAN+U", "program": "dft", "energy_above_hull_meV_per_atom": 69, "magnetic_order": "antiferromagnetic"}, "notes_on_the_results": {"notes": ["They are fitted to E = −Σ J e·e over pairs of unit vectors, so a positive J favours parallel spins. There are 16 couplings, out to 6.8 Å, which take in those of longer bonds. Of the couplings, 1 is too small to tell from none, and taken as none. The fit has no separate term for 4 bonds within that reach, the shortest at 6.21 Å, so their couplings are either missing or taken in by others. The fit misses the energies by 0.04 meV per spin, where those energies span 96 meV per spin. Divalent silver is like divalent copper, for which KCuF₃ came out over four times too warm, and it has hardly been tested here.", "All of one atom's couplings add up to: Ag +60.2, Fe +150 meV. In such a sum each counts as positive where it favours this order. In the model, parallel spins lie 96 meV per spin above this order, with the structure held.", "In the model this order is stable against every small turn, so no spiral, canting or other order lies lower.", "In one direction its order has next to no stiffness, since its layers or chains are hardly coupled or since couplings cancel, and a lone layer or chain of such spins never quite orders. So the Monte Carlo's figure is only an estimate: the temperature at which the order spreads across the finite sample that was simulated, or across one of its layers. Whether and where the real crystal orders would depend on its anisotropy and on quantum fluctuations, which are left out.", "With the same couplings, quantum spins that all had one S would have mean-field and Curie–Weiss temperatures (S + 1)/S times as large as these classical ones. But the model's moments differ in size, and if the real spins do too, no such factor holds.", "The remaining notes are on the crystal's structure and ground state.", "The crystal's relaxation moved far from the starting structure.", "The crystal has moments on Ag, which has no U, and in our tests on such compounds the gap in r²SCAN+U was typically a third of HSE06's."]}, "run_times": {"this_property": ["r²SCAN+U single point, 24 runs (24 atoms, spin-polarised): from 9 s (30 k-points) to 25 s (36 k-points) on 16 vCPUs (Intel Xeon), summing to 6.8 min.", "r²SCAN+U single point, 3 runs (12 atoms, 60 k-points, spin-polarised): 32 to 48 s each on 4 vCPUs (Intel Xeon), summing to 2.0 min.", "UppASD, classical Heisenberg Monte Carlo temperature scan with the model's ground state and spin waves (6 spins and 46 couplings per cell, supercells of some thousands of spins): 34 s on 16 vCPUs (Intel Xeon).", "Together these used 2.1 vCPU-hours."]}}